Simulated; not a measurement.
{"material": "amorphous SiO₂/largely crystalline HfO₂ with an oxide layer of 75% Sc and 25% Mo", "family": "dipole layers between amorphous silica and largely crystalline hafnia", "design": {"dopant": "Sc", "codopant": "Mo", "share": 25}, "added_cations_1e14_per_cm2": {"Mo": 1.81, "Sc": 5.44}, "method": "Learned potentials made this structure. NEP89 quenched the two films, and PET-MAD relaxed them, and then, with every mass set to 25 u, melted the middle of the stack at 5000 K, held it at 3200 K for 4.5 ps, cooled it to 1400 K in 9 ps and then to 100 K, and relaxed it. r²SCAN at 500 eV (PAW, Γ point, dipole correction) then relaxed it for up to 12 steps, towards 0.12 eV/Å. Atoms tagged 0 stayed where the potentials put them, and those tagged 2 moved as one body. The undoped stacks' and crystalline oxides' values were calculated beforehand in the DFT code, with the same PAW files. A threshold shift is the vacuum step of a blank, which is the same stack with a layer of HfO₂, less this stack's.", "check_against_measurements": "This method missed its check: for six elements, differences between mean shifts were 0.32 V off, where 0.25 was allowed and predicting no change gives 0.44. That supports a large change's direction, and not its size. The other quantities are unchecked. No measured shift was compared for Mo. Measured with Sc alone, in other stacks: −0.05 V for a whole film of its oxide, with fixed charge taken out (Adachi et al., ECS Transactions 11(4), 157, 2007).", "limits": "There is no silicon channel, gate metal or fixed charge, and the layer was put at the interface by hand. The potentials have no explicit long-range electrostatics. PET-MAD's energies favour large dipoles more than r²SCAN's do, so it probably exaggerates differences between layers. The slab's free faces can set its gap. The melt's height is fixed by an assumed volume for each oxide, which the added thickness mostly repeats.", "note": "This is one small glass. Its step scatters from glass to glass by 0.6 to 1.2 V, depending on the layer, so only the mean of many is a prediction. A state's shares are as the DFT code divides it among the atoms, and another division would give other shares.", "zero_of_the_shifts": "The blank only adds HfO₂ to HfO₂, which should shift nothing, yet its vacuum step lies 0.26 ± 0.05 V from that of the stack with no layer, for an unknown cause. So the zero of these shifts is unsure by about that much, and those from the blank were mostly more negative than the measured ones. This layer's mean shift is negative from the blank and positive from the stack with no layer, so the calculation doesn't show which way it moves a threshold.", "threshold_shift_of_all_cells_V": {"mean": -0.052, "standard_error": 0.078, "cells": 125, "mean_from_the_stack_with_no_layer": 0.204}, "r2SCAN": {"vacuum_step_hafnia_less_silica_eV": -1.716, "slab_gap_eV": 2.809, "highest_filled_state_shares": {"Si": 0.0, "O": 0.93, "Hf": 0.03, "Sc": 0.02, "Mo": 0.01}, "lowest_empty_state_shares": {"Si": 0.01, "O": 0.39, "Hf": 0.03, "Sc": 0.04, "Mo": 0.53}, "threshold_shift_V": 0.236, "largest_force_left_eV_per_angstrom": 0.332, "dopants": {"Mo": {"effective_coordination_number": 3.89, "oxygen_bond_angstrom": 1.771, "share_of_its_oxygens_on_Si": 0.12, "share_of_its_oxygens_on_Hf": 0.38}, "Sc": {"effective_coordination_number": 4.58, "oxygen_bond_angstrom": 2.08, "share_of_its_oxygens_on_Si": 0.44, "share_of_its_oxygens_on_Hf": 0.56}}, "Si_O_Si_bridges": 42, "oxygens_on_one_Si": 12, "O_O_bonds": 0}, "structure_from_the_learned_potentials": {"cell_angstrom": [10.5, 10.5, 29.0], "elements": "Si O Si O O O O O O Si O O Si O O O Si O O O Si O O O Si O O O O O Si O Si Si Si Si Si Si O O O O O Si Si O O O Si O O Si O Si Si O O Si O Si O O O O Si O O O O O Si O O Hf O O O O O O O O Hf Hf O Hf O O Hf O O O O O O O O O Hf Hf Hf Hf Hf Hf Hf O Hf O O O O O Hf Hf Hf Hf O O O Hf O O O Hf O O O Hf O O O O O Hf Hf O O O O Hf O Hf O O O O O O Sc Sc Sc Mo O O O O O O O Sc Sc Mo O O O O Sc", "tags": "00101001100001000111111100000101000011100011011011010110011001000110111021122122111211212121211222121211122111121121221122221122221212211212122111111111111111111111111", "positions_angstrom": [[4.132, 8.754, 5.842], [2.688, 8.373, 5.14], [8.696, 8.38, 11.164], [7.721, 10.191, 6.203], [8.378, 7.304, 12.304], [3.812, 10.216, 6.45], [1.936, 1.716, 5.96], [6.005, 4.094, 10.761], [3.803, 5.039, 12.035], [5.612, 3.394, 6.554], [0.353, 2.418, 8.05], [10.269, 0.332, 6.556], [8.254, 7.881, 8.377], [9.412, 3.024, 10.178], [8.756, 3.938, 7.812], [3.432, 5.638, 8.26], [9.342, 2.672, 8.643], [1.84, 1.462, 10.755], [3.73, 10.318, 10.03], [9.531, 8.531, 16.289], [3.701, 8.914, 10.742], [6.656, 1.586, 10.285], [8.433, 1.873, 12.229], [1.468, 6.626, 10.092], [0.407, 1.832, 6.512], [3.043, 1.366, 8.229], [9.001, 9.326, 8.36], [4.945, 4.82, 6.13], [0.233, 7.231, 5.461], [10.328, 8.394, 11.157], [9.237, 6.753, 5.9], [3.694, 7.776, 9.621], [8.638, 3.799, 6.185], [2.546, 6.866, 8.885], [3.883, 5.871, 6.705], [1.753, 7.31, 5.987], [1.157, 7.527, 11.434], [7.37, 0.827, 11.584], [3.832, 0.861, 13.057], [9.83, 2.774, 5.684], [2.514, 5.866, 5.81], [5.71, 3.415, 8.158], [0.241, 3.056, 16.716], [1.564, 0.066, 15.349], [7.04, 8.724, 5.984], [6.323, 0.411, 12.772], [0.29, 3.176, 12.499], [8.46, 1.379, 8.165], [5.696, 2.86, 9.758], [8.109, 9.894, 11.199], [4.424, 7.41, 6.73], [7.891, 5.859, 12.738], [5.634, 8.903, 5.18], [5.326, 4.516, 12.196], [9.351, 3.163, 11.792], [9.16, 6.843, 7.523], [8.917, 5.226, 5.472], [3.11, 1.298, 9.823], [8.064, 7.541, 9.908], [3.354, 1.25, 6.661], [6.888, 8.104, 7.505], [1.328, 6.714, 12.84], [7.098, 3.296, 5.888], [4.581, 2.198, 6.149], [8.854, 0.055, 7.315], [4.876, 8.966, 11.846], [4.205, 2.43, 10.182], [1.863, 7.658, 7.607], [5.382, 3.384, 13.369], [2.386, 8.616, 11.723], [4.915, 10.136, 13.012], [8.114, 7.74, 5.237], [9.007, 1.553, 23.806], [4.32, 2.276, 14.632], [7.7, 5.029, 20.23], [6.198, 1.551, 23.856], [9.008, 5.056, 23.803], [2.678, 8.487, 20.128], [1.268, 3.302, 22.044], [3.763, 8.552, 23.807], [8.149, 8.6, 20.151], [10.075, 4.652, 19.441], [3.873, 6.88, 19.667], [10.302, 10.3, 23.433], [7.774, 8.849, 14.105], [3.556, 3.514, 19.705], [3.758, 1.558, 23.802], [0.161, 7.016, 18.48], [7.635, 1.553, 22.333], [9.285, 5.298, 16.907], [3.799, 6.801, 21.847], [5.478, 0.956, 15.795], [9.014, 8.554, 23.806], [2.609, 5.264, 20.272], [1.001, 0.301, 13.887], [3.755, 5.056, 23.807], [6.197, 5.051, 23.857], [3.793, 3.309, 21.847], [5.835, 2.005, 17.514], [5.052, 6.802, 23.433], [6.677, 8.681, 18.508], [2.386, 5.053, 22.331], [8.577, 3.302, 19.704], [8.999, 6.586, 19.589], [4.208, 5.611, 16.706], [6.518, 3.303, 22.043], [10.305, 6.802, 23.428], [2.938, 0.878, 15.695], [2.06, 3.209, 18.44], [7.813, 1.509, 20.297], [9.962, 1.794, 18.916], [9.044, 3.301, 21.849], [0.702, 4.695, 17.746], [1.363, 1.27, 18.314], [7.635, 5.053, 22.332], [3.85, 10.137, 19.696], [9.047, 10.301, 21.849], [0.948, 5.053, 23.854], [2.578, 1.365, 20.122], [9.071, 10.464, 19.727], [0.948, 1.551, 23.86], [6.204, 8.554, 23.858], [6.521, 10.301, 22.041], [5.047, 3.303, 23.431], [5.286, 10.429, 18.211], [8.017, 10.228, 18.063], [6.523, 6.804, 22.046], [5.055, 10.301, 23.431], [1.271, 10.303, 22.044], [3.798, 10.299, 21.85], [5.239, 8.444, 19.938], [9.048, 6.804, 21.846], [2.254, 5.553, 16.952], [2.39, 8.554, 22.333], [2.384, 1.553, 22.333], [6.43, 8.827, 16.447], [4.67, 3.356, 16.445], [1.274, 6.804, 22.039], [2.602, 3.126, 14.002], [10.298, 3.301, 23.433], [8.38, 5.88, 14.325], [7.639, 8.553, 22.334], [0.954, 8.551, 23.856], [3.455, 6.217, 14.687], [8.62, 4.594, 12.081], [7.652, 2.84, 17.874], [0.358, 9.928, 19.054], [8.081, 3.273, 15.367], [9.206, 1.886, 16.73], [2.41, 4.979, 13.338], [4.331, 9.852, 16.392], [7.964, 4.949, 15.805], [4.259, 7.431, 17.647], [7.595, 6.963, 18.294], [4.526, 5.062, 18.705], [0.508, 0.376, 16.586], [8.392, 0.591, 15.441], [5.017, 2.27, 19.254], [1.988, 8.942, 15.598], [0.705, 8.66, 17.526], [2.85, 7.948, 14.003], [8.056, 9.36, 15.67], [2.729, 10.187, 18.01], [6.327, 5.459, 16.222], [4.482, 9.209, 14.325], [6.293, 5.744, 12.691], [1.704, 1.734, 12.692]]}, "structure_after_r2SCAN": {"cell_angstrom": [10.5, 10.5, 29.0], "elements": "Si O Si O O O O O O Si O O Si O O O Si O O O Si O O O Si O O O O O Si O Si Si Si Si Si Si O O O O O Si Si O O O Si O O Si O Si Si O O Si O Si O O O O Si O O O O O Si O O Hf O O O O O O O O Hf Hf O Hf O O Hf O O O O O O O O O Hf Hf Hf Hf Hf Hf Hf O Hf O O O O O Hf Hf Hf Hf O O O Hf O O O Hf O O O Hf O O O O O Hf Hf O O O O Hf O Hf O O O O O O Sc Sc Sc Mo O O O O O O O Sc Sc Mo O O O O Sc", "tags": "00101001100001000111111100000101000011100011011011010110011001000110111021122122111211212121211222121211122111121121221122221122221212211212122111111111111111111111111", "positions_angstrom": [[4.132, 8.754, 5.842], [2.688, 8.373, 5.14], [8.632, 8.446, 11.156], [7.721, 10.191, 6.203], [8.274, 7.381, 12.299], [3.812, 10.216, 6.45], [1.936, 1.716, 5.96], [5.856, 4.202, 10.723], [3.651, 5.112, 12.092], [5.612, 3.394, 6.554], [0.353, 2.418, 8.05], [10.269, 0.332, 6.556], [8.254, 7.881, 8.377], [9.359, 3.078, 10.179], [8.756, 3.938, 7.812], [3.432, 5.638, 8.26], [9.342, 2.672, 8.643], [1.724, 1.575, 10.651], [3.519, 10.309, 10.039], [9.38, 8.667, 16.391], [3.656, 8.9, 10.708], [6.645, 1.683, 10.322], [8.412, 1.942, 12.261], [1.43, 6.629, 10.058], [0.407, 1.832, 6.512], [3.043, 1.366, 8.229], [9.001, 9.326, 8.36], [4.945, 4.82, 6.13], [0.233, 7.231, 5.461], [10.27, 8.438, 11.111], [9.237, 6.753, 5.9], [3.695, 7.766, 9.595], [8.638, 3.799, 6.185], [2.546, 6.866, 8.885], [3.883, 5.871, 6.705], [1.753, 7.31, 5.987], [1.074, 7.538, 11.372], [7.331, 0.891, 11.612], [3.74, 0.827, 12.896], [9.83, 2.774, 5.684], [2.514, 5.866, 5.81], [5.71, 3.415, 8.158], [-0.014, 3.702, 16.367], [1.374, 0.082, 15.187], [7.04, 8.724, 5.984], [6.244, 0.434, 12.758], [0.271, 3.331, 12.452], [8.46, 1.379, 8.165], [5.646, 2.909, 9.765], [8.079, 9.972, 11.188], [4.424, 7.41, 6.73], [7.79, 5.95, 12.78], [5.634, 8.903, 5.18], [5.19, 4.593, 12.175], [9.29, 3.258, 11.793], [9.16, 6.843, 7.523], [8.917, 5.226, 5.472], [3.043, 1.329, 9.812], [8.023, 7.578, 9.909], [3.354, 1.25, 6.661], [6.888, 8.104, 7.505], [1.133, 6.71, 12.774], [7.098, 3.296, 5.888], [4.581, 2.198, 6.149], [8.854, 0.055, 7.315], [4.925, 9.004, 11.681], [4.177, 2.408, 10.198], [1.863, 7.658, 7.607], [5.271, 3.393, 13.269], [2.369, 8.538, 11.716], [4.831, 10.109, 12.892], [8.114, 7.74, 5.237], [8.49, 1.375, 23.546], [4.21, 2.242, 14.478], [7.224, 4.843, 19.967], [5.682, 1.372, 23.596], [8.491, 4.877, 23.544], [2.104, 8.321, 19.819], [0.752, 3.124, 21.784], [3.247, 8.373, 23.547], [7.623, 8.428, 19.905], [9.713, 4.509, 19.399], [3.283, 6.694, 19.34], [9.786, 10.122, 23.173], [7.884, 9.06, 14.071], [3.195, 3.336, 19.468], [3.242, 1.38, 23.542], [-0.281, 6.896, 18.472], [7.119, 1.374, 22.073], [8.738, 5.301, 17.132], [3.283, 6.623, 21.587], [5.317, 0.876, 15.595], [8.497, 8.376, 23.547], [2.066, 5.047, 19.985], [0.837, 0.263, 13.701], [3.239, 4.877, 23.548], [5.68, 4.873, 23.597], [3.276, 3.131, 21.587], [5.609, 1.846, 17.359], [4.536, 6.624, 23.173], [6.084, 8.451, 18.229], [1.87, 4.875, 22.071], [8.208, 3.162, 19.454], [8.45, 6.419, 19.352], [3.951, 5.513, 16.576], [6.002, 3.124, 21.784], [9.788, 6.624, 23.168], [2.823, 0.779, 15.471], [1.702, 3.082, 18.173], [7.392, 1.368, 20.022], [9.56, 1.763, 18.538], [8.528, 3.123, 21.59], [0.483, 4.852, 17.888], [0.966, 1.102, 18.229], [7.118, 4.874, 22.073], [3.412, 9.935, 19.472], [8.53, 10.122, 21.589], [0.432, 4.875, 23.594], [2.196, 1.234, 19.916], [8.546, 10.284, 19.447], [0.431, 1.373, 23.6], [5.688, 8.376, 23.598], [6.005, 10.123, 21.781], [4.531, 3.124, 23.171], [4.812, 10.307, 17.991], [7.425, 10.065, 17.888], [6.006, 6.625, 21.786], [4.538, 10.122, 23.171], [0.755, 10.124, 21.785], [3.281, 10.121, 21.59], [4.673, 8.297, 19.74], [8.531, 6.626, 21.587], [2.07, 6.122, 17.503], [1.874, 8.375, 22.073], [1.868, 1.375, 22.074], [6.185, 8.788, 16.148], [4.446, 3.274, 16.317], [0.758, 6.626, 21.779], [2.484, 3.052, 13.87], [9.782, 3.123, 23.173], [8.235, 6.078, 14.389], [7.123, 8.374, 22.074], [0.438, 8.373, 23.596], [2.953, 6.034, 14.774], [8.547, 4.672, 12.152], [7.337, 2.826, 17.612], [-0.107, 9.873, 18.85], [7.833, 3.507, 15.162], [9.147, 2.278, 16.389], [2.065, 4.838, 13.178], [4.127, 9.774, 16.099], [7.633, 5.112, 15.79], [4.289, 7.358, 17.419], [7.046, 6.794, 18.056], [4.183, 4.922, 18.573], [0.364, 0.771, 16.295], [8.165, 0.73, 15.576], [4.686, 2.149, 19.045], [1.713, 8.94, 15.456], [0.583, 8.442, 17.583], [2.567, 7.83, 13.96], [7.902, 9.472, 15.702], [2.242, 9.992, 17.821], [5.906, 5.491, 15.936], [4.256, 9.098, 14.099], [6.192, 5.786, 12.71], [1.597, 1.696, 12.585]]}, "run_times": ["melt and quench of 2 cells with the learned potential PET-MAD, 64 runs (167 atoms): 2,486 to 5,265 s each on 4 vCPUs (AMD EPYC, Intel Xeon).", "r²SCAN relaxation, 127 runs (167 atoms): 100 to 968 s each on 16 vCPUs (AMD EPYC, Intel Xeon).", "HSE06 single point, 4 runs (167 atoms): 435 to 449 s each on 16 vCPUs (AMD EPYC)."]}